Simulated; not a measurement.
{"formula": "TaCo5Ga4", "space_group": "P4/mmm", "property": "relaxed structure and formation energy", "method": {"name": "r²SCAN", "program": "dft", "known_error": "On magnetic metals in our tests, it missed measured formation enthalpies by 0.08 eV per atom and volumes by 2% on average. Its competing phases and elements may have used any of our builds. Put on one zero, their energies agreed within 0.13 meV per atom in nine of ten, but about one magnetic run in fifty ended in another state."}, "notes": ["A learned potential took the relaxation's first steps, and DFT finished it. No distortion of lower symmetry was looked for, except any that an order of spins or orbitals brings, so the crystal may be unstable against one.", "The values with spin–orbit coupling rest on a further run, with no atom moved and the spins started along c. All the others leave it out.", "The hull is built from a list of measured and predicted phases of these elements, in the same method. Most of those were relaxed by a learned potential and then loosely by DFT, which in a few left the potential's cell as it was.", "In our tests the cohesive energies of 22 transition metals missed by 0.4 eV per atom on average, and a compound carries its elements' errors in proportion.", "The states at the Fermi level are averaged over about 0.1 eV.", "A label such as Co1 counts that element's sites, in the structure's order.", "The formation energy is relative to bcc Ta, ferromagnetic fcc Co (lower in r²SCAN than its usual form) and α-Ga.", "Our list of phases has no other structure of this formula, so none was compared.", "r²SCAN puts the magnetic metals Cr, Fe and Co too low in energy beside many of their compounds, so one that has been made can seem unstable, most of all where that element is among its competing phases. In our tests, the formation energies of CoSb, Co₂P, Zr₂Co, HfCo₂, FeGe, FeSi and Cr₃Si lay about 0.1 to 0.2 eV per atom above measured ones, but those of Pt's alloys with Cr or Fe (CrPt₃, FePt, FePt₃ and Fe₃Pt) lay about as far below.", "r²SCAN can give a metal moments that are too large, or that the real one lacks, and can choose the wrong order."], "caution": "Some of these results are doubtful; see the notes after them.", "values": {"formation_energy_eV_per_atom": -0.197, "energy_above_hull_meV_per_atom": 64, "cohesive_energy_eV_per_atom": 4.49, "band_gap_eV": 0.0, "states_at_fermi_level_per_eV_per_atom": 0.33, "unenhanced_sommerfeld_coefficient_mJ_per_K2_per_mol_of_atoms": 0.77, "density_g_per_cm3": 10.2, "volume_Å3_per_atom": 12.28, "magnetic_order": "antiferromagnetic", "kind_of_order_is_decided_in_this_method": true, "net_moment_μB_per_formula_unit": 0.0, "formation_energy_with_spin_orbit_eV_per_atom": -0.199, "band_gap_with_spin_orbit_eV": 0.0, "states_at_fermi_level_with_spin_orbit_per_eV_per_atom": 0.33, "dimensions_of_bonding": 3, "is_polar": false, "nearest_neighbours_Å": {"Co–Ga": 2.47, "Ta–Co": 2.64}, "neighbours": {"Ta": "8 Co at 2.64 Å, 4 Ta at 2.88 Å and 2 Ga at 3.11 Å", "Co1": "8 Ga at 2.48 Å and 6 Co (2 at 2.81 and 4 at 2.88 Å)", "Co2": "4 Ga at 2.49 Å, 4 Ta at 2.64 Å and 5 Co (4 at 2.88 and 1 at 2.89 Å)", "Co3": "8 Ga (4 at 2.47 and 4 at 2.51 Å) and 6 Co (1 at 2.81, 4 at 2.88 and 1 at 2.89 Å)", "Ga1": "8 Co (4 at 2.49 and 4 at 2.51 Å), 5 Ga (1 at 2.85 and 4 at 2.88 Å) and 1 Ta at 3.11 Å", "Ga2": "8 Co (4 at 2.47 and 4 at 2.48 Å) and 6 Ga (1 at 2.84, 1 at 2.85 and 4 at 2.88 Å)"}, "lowest_mixture_of_other_formulas": [{"formula": "CoGa", "space_group": "Pm-3m", "share_of_atoms": 0.6, "formation_energy_eV_per_atom": -0.189, "structure_is_from": "the Materials Project"}, {"formula": "Co2TaGa", "space_group": "Fm-3m", "share_of_atoms": 0.4, "formation_energy_eV_per_atom": -0.37, "structure_is_from": "the Materials Project"}], "energy_above_that_mixture_meV_per_atom": 64}, "structure": {"cell": {"a": 2.885, "c": 14.761}, "sites": [["Ta", "1a", 0, 0, 0], ["Co", "1d", 0.5, 0.5, 0.5], ["Co", "2h", 0.5, 0.5, 0.1139], ["Co", "2h", 0.5, 0.5, 0.3096], ["Ga", "2g", 0, 0, 0.211], ["Ga", "2g", 0, 0, 0.4039]], "relaxed_in": "r²SCAN", "before_relaxation": {"source": "a guess, made by putting other elements into a known structure and scaling its cell", "space_group": "P4/mmm", "cell": {"a": 2.832, "c": 15.454}, "sites": [["Ta", "1a", 0, 0, 0], ["Co", "1d", 0.5, 0.5, 0.5], ["Co", "2h", 0.5, 0.5, 0.1174], ["Co", "2h", 0.5, 0.5, 0.3102], ["Ga", "2g", 0, 0, 0.2111], ["Ga", "2g", 0, 0, 0.404]]}}, "notes_on_the_results": {"notes": ["In its magnetic order, a distortion strains the crystal by up to 2.2%, which is averaged out in the structure that is given."]}, "run_times": {"relaxation_and_ground_state": ["The learned potential PET-OMat, first guess at the structure, which DFT may not use (10 atoms): 7 s on 4 vCPUs (Intel Xeon).", "r²SCAN single point (10 atoms, 64 k-points, spin-polarised): 3.0 min on 4 vCPUs (AMD EPYC).", "r²SCAN single point, 6 runs (20 atoms, spin-polarised, light settings): from 20 s to 2.7 min (both of those: 200 k-points) on 16 vCPUs (AMD EPYC), summing to 8.5 min.", "r²SCAN relaxation, 6 runs (spin-polarised): from 26 s (10 atoms, 324 k-points, 9 steps) to 52 s (20 atoms, 160 k-points, 6 steps) on 16 vCPUs (AMD EPYC), summing to 4.3 min.", "r²SCAN single point, 12 runs (10 atoms, light settings): from 13 s (392 k-points) to 37 s (392 k-points, spin-polarised) on 4 vCPUs (AMD EPYC), summing to 4.9 min.", "r²SCAN single point, 21 runs (spin-polarised): from 13 s (10 atoms, 864 k-points) to 48 s (20 atoms, 392 k-points) on 16 vCPUs (AMD EPYC), summing to 8.4 min.", "r²SCAN single point with band energies (20 atoms, 392 k-points, bands at 177 k-points, spin-polarised): 71 s on 16 vCPUs (AMD EPYC).", "r²SCAN single point with density of states (20 atoms, 70 k-points, 560-point k-mesh for the density of states, spin-polarised): 38 s on 16 vCPUs (AMD EPYC).", "r²SCAN+SOC single point with density of states (20 atoms, 70 k-points, 560-point k-mesh for the density of states): 2.1 min on 16 vCPUs (AMD EPYC).", "Together these used 7.2 vCPU-hours."]}}